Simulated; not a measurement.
{"material": "amorphous Hf₅₉Ti₄₁ oxide", "family": "amorphous high-κ oxides", "design": {"base": "Hf", "second": "Ti", "second_percent": 41, "third": null, "third_percent": 0, "fourth": null, "fourth_percent": 0, "nitrogen": 0}, "nominal_atomic_percent": {"Hf": 19.67, "O": 66.67, "Ti": 13.67}, "method": "One cell of this glass, which learned potentials quenched from the melt and DFT then relaxed. One cell's values scatter about the glass's. Springs kept the hot anions from pairing. So fast a quench leaves more disorder than a real glass has, and the composition may really crystallise or unmix. VASP then calculated the cells in r²SCAN+rVV10 at one k-point, without spin. A cell counts as relaxed if no force is over 0.15 eV/Å. A learned potential proposes how the ions follow a strain or a field, and directions in which it slides are pinned. That can leave one cell's modulus a fifth too high. The moduli are Voigt's averages, an upper bound. Neighbours are counted within 1.32 times the cation's usual distance to its three nearest anions, and their means are over the cations. The mean bond length averages each kind of bond's median. The formation energy is from the elements' crystals and molecules, whose runs had their own cutoff and k-meshes, with no correction. The electrons' responses are plain r²SCAN's. The spectrum is of independent electrons on a finer mesh, with the empty bands raised by HSE06's shift. Tauc's line is fitted where α is 30,000 to 200,000 per cm, and no gap is given where it ends well below the cells' lowest transitions. The index is at 633 nm, from ε∞ in a finite field, with that spectrum's dispersion.", "check_against_measurements": {"summary": "Against measurements on dense films and bulk glasses of oxides and oxynitrides, this method's mean error, and its root-mean-square error in a change, were: density 1% low and 5% (45 cases); Young's modulus 18% low and 21% (29 cases); index 1% high and 3% (34 cases); dielectric constant κ 3% low and 37% (76 cases); Tauc gap 13% low and 23% (31 cases, and 1 with no value). Over amorphous materials of all sorts, they were 1% high and 2% for 50 bond lengths, and 1% high and 13% for 53 coordination numbers. No formation energy or thermal conductivity was compared.", "properties": {"density": {"bar": "met", "least_change_taken_as_resolved": "12%"}, "Young's modulus": {"bar": "missed, with an error in a change of 21% (23% among films), against a bar of 11% and 64% for predicting no change", "least_change_taken_as_resolved": "26%"}, "refractive index": {"bar": "missed, with an error in a change of 4.1% among films, against a bar of 3.5% and 19% for predicting no change", "least_change_taken_as_resolved": "7%"}, "dielectric constant κ": {"bar": "missed, with an error in a change of 37% (45% among films), against a bar of 15% and 90% for predicting no change", "least_change_taken_as_resolved": "57%"}, "Tauc gap": {"bar": "missed, with an error in a change of 23%, against a bar of 9% and 39% for predicting no change", "least_change_taken_as_resolved": "26%"}, "mean bond length": {"bar": "missed, with an error in a change of 2.7% among films, against a bar of 2% and 22% for predicting no change", "least_change_taken_as_resolved": "4%"}, "mean coordination number": {"bar": "missed, with an error in a change of 13% (15% among films), against a bar of 10% and 69% for predicting no change", "least_change_taken_as_resolved": "17%"}}}, "atoms_in_the_cell": {"Hf": 20, "O": 68, "Ti": 14}, "density_g_per_cm3": 7.378, "youngs_modulus_gpa": 148.826, "mean_coordination": 6.147, "mean_bond_length_angstrom": 2.039, "formation_energy_ev_per_atom": -3.556, "bulk_modulus_gpa": 134.167, "shear_modulus_gpa": 56.583, "failures": [], "structure_from_the_learned_potential": {"cubic_cell_side_angstrom": 10.661, "positions_angstrom": {"Hf": [[8.266, 1.591, 10.012], [1.195, 4.989, 6.833], [6.577, 2.508, 4.073], [5.707, 7.544, 6.723], [2.565, 7.482, 8.772], [7.545, 9.292, 0.697], [0.962, 10.364, 9.625], [10.295, 10.433, 1.99], [0.895, 0.777, 4.709], [4.236, 9.674, 0.768], [1.029, 2.731, 1.457], [6.714, 0.555, 6.636], [5.039, 2.62, 0.641], [5.003, 6.563, 1.192], [10.287, 4.438, 9.547], [9.315, 3.644, 4.634], [0.601, 8.735, 6.407], [8.427, 8.939, 8.232], [9.926, 1.754, 7.255], [8.217, 4.35, 1.596]], "O": [[0.951, 0.869, 0.66], [4.007, 3.102, 9.584], [7.566, 10.332, 9.638], [3.553, 2.779, 7.157], [4.635, 0.784, 10.393], [10.568, 5.256, 5.253], [5.998, 7.857, 3.142], [4.633, 0.362, 7.238], [8.375, 2.462, 3.222], [6.687, 1.831, 8.316], [6.144, 10.152, 1.932], [10.595, 9.18, 0.354], [8.805, 8.775, 2.311], [3.51, 6.501, 10.371], [8.627, 0.466, 1.058], [8.6, 0.124, 7.294], [7.509, 6.919, 7.575], [8.015, 6.866, 4.625], [0.335, 1.6, 2.955], [2.843, 4.86, 5.616], [4.306, 3.324, 4.254], [2.701, 9.194, 10.099], [10.597, 7.691, 4.408], [5.664, 8.372, 0.206], [0.184, 6.844, 1.839], [2.237, 6.708, 3.757], [3.082, 2.177, 1.888], [4.376, 7.403, 8.016], [1.955, 9.446, 4.973], [1.692, 4.298, 2.881], [4.618, 8.871, 5.343], [0.139, 2.543, 5.447], [3.881, 10.267, 2.921], [4.589, 5.74, 3.022], [8.489, 7.961, 10.076], [2.498, 9.264, 7.435], [6.603, 9.285, 7.269], [0.484, 0.261, 6.603], [2.896, 1.062, 4.952], [3.649, 8.01, 1.858], [9.967, 5.683, 7.813], [9.274, 8.262, 6.378], [10.6, 9.04, 8.396], [9.766, 3.062, 0.495], [7.399, 9.63, 4.679], [5.977, 2.842, 6.032], [5.67, 0.715, 4.682], [8.709, 3.266, 8.634], [4.496, 4.554, 0.778], [8.233, 2.115, 5.919], [7.031, 2.964, 0.415], [9.173, 5.537, 0.181], [1.47, 4.068, 10.581], [10.028, 10.192, 4.125], [1.385, 9.436, 2.466], [5.53, 1.954, 2.475], [6.893, 5.91, 1.584], [8.167, 4.579, 6.122], [0.733, 6.604, 9.768], [5.508, 5.96, 5.448], [10.074, 1.065, 9.185], [5.703, 4.541, 7.749], [1.436, 7.032, 7.002], [0.533, 3.411, 7.918], [7.063, 4.429, 3.578], [2.256, 1.024, 8.775], [2.654, 5.274, 8.329], [9.715, 4.73, 2.924]], "Ti": [[6.406, 6.158, 3.858], [10.171, 7.299, 0.191], [4.469, 3.978, 6.343], [3.15, 4.912, 3.765], [3.12, 4.704, 9.996], [0.419, 6.157, 3.443], [3.884, 1.536, 3.405], [8.89, 8.59, 4.166], [3.88, 1.507, 8.576], [3.459, 10.069, 6.127], [5.835, 9.619, 3.67], [2.594, 8.58, 3.289], [7.123, 3.512, 7.437], [8.843, 6.292, 6.503]]}}, "structure_relaxed_by_dft": {"cubic_cell_side_angstrom": 10.624, "positions_angstrom": {"Hf": [[8.225, 1.578, 9.965], [1.189, 4.946, 6.804], [6.61, 2.474, 4.063], [5.698, 7.498, 6.69], [2.534, 7.457, 8.733], [7.513, 9.246, 0.696], [0.94, 10.332, 9.607], [10.229, 10.423, 1.997], [0.906, 0.783, 4.702], [4.205, 9.64, 0.766], [1.019, 2.737, 1.473], [6.69, 0.541, 6.587], [5.011, 2.61, 0.644], [4.985, 6.54, 1.175], [10.257, 4.413, 9.524], [9.303, 3.621, 4.588], [0.595, 8.7, 6.37], [8.399, 8.911, 8.209], [9.895, 1.756, 7.222], [8.198, 4.285, 1.597]], "O": [[0.932, 0.882, 0.677], [3.999, 3.105, 9.539], [7.522, 10.28, 9.604], [3.541, 2.768, 7.119], [4.604, 0.778, 10.355], [10.5, 5.252, 5.233], [5.992, 7.838, 3.097], [4.626, 0.352, 7.211], [8.361, 2.508, 3.077], [6.66, 1.819, 8.282], [6.108, 10.133, 1.913], [10.511, 9.167, 0.361], [8.765, 8.751, 2.325], [3.514, 6.479, 10.312], [8.572, 0.467, 1.052], [8.556, 0.154, 7.285], [7.493, 6.872, 7.552], [7.977, 6.852, 4.623], [0.304, 1.632, 2.981], [2.839, 4.847, 5.6], [4.309, 3.32, 4.257], [2.671, 9.146, 10.068], [10.567, 7.674, 4.386], [5.636, 8.339, 0.207], [0.232, 6.843, 1.825], [2.238, 6.686, 3.769], [3.071, 2.171, 1.896], [4.346, 7.355, 7.962], [1.95, 9.425, 4.943], [1.689, 4.302, 2.888], [4.614, 8.819, 5.32], [0.177, 2.565, 5.454], [3.872, 10.217, 2.913], [4.588, 5.735, 3.018], [8.443, 7.917, 10.04], [2.475, 9.232, 7.403], [6.579, 9.24, 7.245], [0.475, 0.258, 6.582], [2.908, 1.065, 4.946], [3.615, 7.964, 1.843], [9.945, 5.654, 7.796], [9.229, 8.248, 6.347], [10.561, 8.995, 8.369], [9.724, 3.039, 0.481], [7.355, 9.624, 4.691], [5.983, 2.834, 6.029], [5.609, 0.72, 4.652], [8.678, 3.244, 8.595], [4.458, 4.534, 0.805], [8.215, 2.038, 5.717], [6.993, 2.962, 0.385], [9.154, 5.518, 0.2], [1.461, 4.054, 10.565], [9.987, 10.167, 4.135], [1.38, 9.462, 2.447], [5.53, 1.966, 2.466], [6.86, 5.854, 1.629], [8.164, 4.515, 6.134], [0.745, 6.583, 9.737], [5.49, 5.918, 5.416], [10.041, 1.058, 9.149], [5.663, 4.551, 7.751], [1.424, 6.992, 6.956], [0.532, 3.379, 7.914], [7.103, 4.406, 3.632], [2.252, 1.019, 8.752], [2.604, 5.244, 8.304], [9.726, 4.716, 2.888]], "Ti": [[6.4, 6.124, 3.818], [10.137, 7.271, 0.193], [4.462, 3.966, 6.304], [3.154, 4.913, 3.761], [3.103, 4.69, 9.965], [0.424, 6.133, 3.431], [3.896, 1.545, 3.419], [8.85, 8.585, 4.18], [3.876, 1.5, 8.551], [3.46, 10.019, 6.103], [5.802, 9.585, 3.638], [2.563, 8.55, 3.265], [7.07, 3.52, 7.45], [8.821, 6.247, 6.48]]}}, "run_times": ["melt and quench on the learned potential PET-MAD-S 1.6 (with VASP's single points, to correct its pressure), 3 runs (102 atoms): 5,395 to 6,738 s each on 4 vCPUs (AMD EPYC).", "r²SCAN+rVV10 relaxation in VASP, 6 runs (99 to 102 atoms): 433 to 1,187 s each on 16 vCPUs (AMD EPYC, Intel Xeon).", "r²SCAN response to a field in VASP, 4 runs (102 atoms): 888 to 1,934 s each on 16 vCPUs (AMD EPYC, Intel Xeon).", "r²SCAN+rVV10 force constants in VASP, 4 runs (102 atoms): 697 to 2,130 s each on 16 vCPUs (AMD EPYC, Intel Xeon).", "r²SCAN+rVV10 elastic constants in VASP, 6 runs (99 to 102 atoms): 1,168 to 3,913 s each on 16 vCPUs (AMD EPYC, Intel Xeon).", "HSE06 levels in VASP, 4 runs (102 atoms): 179 to 369 s each on 16 vCPUs (AMD EPYC, Intel Xeon).", "r²SCAN optical spectrum in VASP, 4 runs (102 atoms): 530 to 974 s each on 16 vCPUs (AMD EPYC, Intel Xeon).", "melt and quench on the learned potential PET-MAD-S 1.6, 3 runs (99 to 102 atoms): 3,831 to 4,366 s each on 4 vCPUs (Intel Xeon)."]}